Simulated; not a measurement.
{"formula": "Ac4Al3VO12", "space_group": "Im-3m", "property": "effective masses", "method": {"name": "r²SCAN+U without spin–orbit coupling or phonons, as the bare bands' conductivity masses, averaged over each edge's carriers at 300 K", "program": "The DFT code and BoltzTraP2 26.3.1"}, "notes": ["The distance to the next band is the least at one k-point, among the states within 0.1 eV of the edge.", "The masses are averaged over magnetic domains.", "A density-of-states mass is that of one band with both spins which would hold as many carriers.", "The moments are held in their order, which a real crystal may have lost at 300 K. Another order, even of nearly the same energy, can halve or double a heavy mass.", "The calculated cell is nearly 4 copies of a smaller one. That folds the bands, so the next band can be the same one, brought from another wavevector.", "These masses can depend strongly on the U, and with the same U two codes differed by a quarter in one of our tests. Real carriers in such a crystal may hop as small polarons, which are left out.", "The remaining notes are on the crystal's structure and ground state.", "In our tests on oxides, the gap in r²SCAN with a U missed measured ones by 0.5 eV on average, and was about as often too wide as too narrow.", "r²SCAN+U can choose the wrong magnetic order, or give one to a crystal that really has none."], "caution": "Some of these results are doubtful; see the notes after them.", "structure": {"cell": {"a": 7.783}, "sites": [["Al", "6b", 0, 0.5, 0.5], ["Ac", "8c", 0.25, 0.25, 0.25], ["V", "2a", 0, 0, 0], ["O", "12d", 0.25, 0, 0.5], ["O", "12e", 0.2573, 0, 0]], "relaxed_in": "r²SCAN+U (U = 1 eV on V)", "starting_structure": "a calculated one from the Alexandria database"}, "values": {"electron_mass_mₑ": 20, "electron_density_of_states_mass_mₑ": 8.5, "effective_density_of_conduction_states_at_300_K_per_cm3": 6.2e+20, "distance_to_the_next_conduction_band_of_its_spin_eV": 1.37, "distance_to_the_conduction_bottom_of_the_other_spin_eV": 1.12, "hole_mass_mₑ": 16, "hole_density_of_states_mass_mₑ": 15, "effective_density_of_valence_states_at_300_K_per_cm3": 1.4e+21, "distance_to_the_next_valence_band_of_its_spin_eV": 0.0, "distance_to_the_valence_top_of_the_other_spin_eV": 1.74}, "ground_state": {"method": "r²SCAN+U", "program": "dft", "energy_above_hull_meV_per_atom": 4, "magnetic_order": "ferromagnetic", "kind_of_order_is_decided_in_this_method": false}, "notes_on_the_results": {"notes": ["The gap of these bands, 1.51 eV, is well under HSE06's, 3.05, but HSE06 can overstate the gaps of such compounds, so either may be the nearer.", "The remaining notes are on the crystal's structure and ground state.", "The magnetic order is undecided, since the lowest states are too close to rank with confidence."], "on_the_method": {"known_error": "We have no test on magnets or on bands as narrow as its electrons' and holes', whose masses depend strongly on the functional and the U, and whose real carriers often hop as small polarons."}}, "run_times": {"this_property": ["r²SCAN+U single point with band energies, 5 runs (20 atoms, 6×6×6 k-mesh, spin-polarised): from 35 s (bands at 1 k-point) to 2.1 min (bands at 320 k-points) on 16 vCPUs (Intel Xeon), summing to 6.6 min.", "BoltzTraP2, band interpolation and Boltzmann transport (20 atoms, 3 bands, 169 irreducible k-points): 4 s on 4 vCPUs (AMD EPYC).", "Together these used 1.8 vCPU-hours."]}}